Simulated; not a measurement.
{"formula": "Sr3CoPtO6", "space_group": "C2/c", "property": "dielectric response", "method": {"name": "r²SCAN+U (U = 2.3 eV on Co) finite displacements for the vibrations and the Born charges, by forces and Berry phases, and HSE06 perturbation theory for the electronic permittivity, at 0 K, in its magnetic order", "program": "dft", "known_error": "In our tests of this method on magnetic insulators in which HSE06 gave a value, most of them with a U, the electronic permittivity was typically 5% from the measured one (12 crystals, whose mean errors reached 10%), and the static one typically 7% (15, many measured at room temperature, whose mean errors reached 21%)."}, "notes": ["The indices and the reflectance, at normal incidence, hold well below the gap and above the vibrations, and the polarisability is by Clausius and Mossotti's relation. A single permittivity is a mean over directions, and the single index and the reflectance follow from the mean electronic permittivity. The principal indices are listed lowest first, and the birefringence is their spread.", "Tensors have x along a and y in the plane of a and b, and a Born tensor is that of the atom at its site's listed position, with a row for each direction of the field. An element's sites are numbered in the structure's order.", "The listed frequencies are harmonic, at Γ and transverse, with each degenerate set given once, and a negative one is imaginary. Stability away from Γ wasn't calculated.", "The values leave out spin–orbit coupling.", "The remaining notes are on the crystal's structure and ground state.", "In our tests on oxides, the gap in r²SCAN with a U missed measured ones by 0.5 eV on average, and was about as often too wide as too narrow.", "r²SCAN+U can choose the wrong magnetic order, or give one to a crystal that really has none.", "With a U, an order of the d orbitals can distort a crystal far more than it really does."], "caution": "Some of these results are doubtful; see the notes after them.", "structure": {"cell": {"a": 9.334, "b": 9.603, "c": 6.679, "beta": 92.2}, "sites": [["Sr", "4e", 0, 0.1129, 0.25], ["Sr", "8f", 0.1836, 0.4312, 0.3859], ["Co", "4e", 0, 0.746, 0.25], ["Pt", "4c", 0.25, 0.25, 0], ["O", "8f", 0.0589, 0.3453, 0.0355], ["O", "8f", 0.1269, 0.0873, 0.9058], ["O", "8f", 0.2234, 0.3158, 0.7131]], "relaxed_in": "r²SCAN+U (U = 2.3 eV on Co)", "starting_structure": "a calculated one from the Materials Cloud three-dimensional crystals database, as copied in the data set Massive Atomic Diversity"}, "values": {"static_permittivity": null, "electronic_permittivity": 4.19, "ionic_permittivity": null, "refractive_index": 2.05, "principal_refractive_indices": [1.988, 2.024, 2.13], "birefringence": 0.141, "reflectance_below_the_gap": 0.118, "electronic_polarisability_Å3_per_formula_unit": 18.4, "static_permittivity_tensor": null, "electronic_permittivity_tensor": [[4.38, 0, 0.21], [0, 3.95, 0], [0.21, 0, 4.25]], "born_charges_e": [{"site": "Sr1", "mean": 2.71, "tensor": [[2.86, 0, -0.45], [0, 2.72, 0], [-0.44, 0, 2.56]]}, {"site": "Sr2", "mean": 2.67, "tensor": [[2.36, 0.08, -0.21], [0.17, 2.88, 0.24], [-0.21, 0.27, 2.78]]}, {"site": "Co", "mean": 2.18, "tensor": [[2.79, 0, 0.63], [0, 1.25, 0], [0.63, 0, 2.49]]}, {"site": "Pt", "mean": 2.16, "tensor": [[2.54, -0.04, 0.68], [0, 1.81, -0.01], [0.71, 0.05, 2.12]]}, {"site": "O1", "mean": -2.05, "tensor": [[-2.63, 0.54, 0.19], [0.49, -1.68, -0.2], [0.05, -0.24, -1.83]]}, {"site": "O2", "mean": -2.08, "tensor": [[-1.93, -0.53, -0.27], [-0.47, -2.49, -0.22], [-0.36, -0.3, -1.8]]}, {"site": "O3", "mean": -2.07, "tensor": [[-1.89, -0.02, -0.14], [-0.13, -1.6, 0.5], [0.08, 0.49, -2.73]]}], "infrared_active_frequencies_cm-1": [-55, 117, 119, 121, 127, 128, 135, 147, 159, 169, 172, 183, 184, 192, 271, 275, 278, 298, 307, 311, 314, 369, 370, 371, 382, 384, 469, 533, 535, 537, 567, 572, 573], "permittivity_that_each_adds": null, "other_optical_frequencies_cm-1": [-71, 118, 118, 123, 125, 129, 159, 161, 168, 175, 189, 197, 199, 209, 216, 226, 234, 244, 331, 334, 334, 363, 364, 425, 604, 604, 619, 619, 627, 636], "highest_polar_longitudinal_frequency_cm-1": 648}, "ground_state": {"method": "r²SCAN+U", "program": "dft", "energy_above_hull_meV_per_atom": 0, "magnetic_order": "ferromagnetic", "kind_of_order_is_decided_in_this_method": false}, "notes_on_the_results": {"notes": ["Perturbation theory here doesn't take r²SCAN with spin, so the electronic permittivity is HSE06's, on the same structure. The field's k-mesh was a little too coarse. So HSE06's response is corrected by half of the change that PBEsol+U shows from that mesh to a converged one, since HSE06's electronic permittivity changed by about that share in our tests. Uncorrected, the mean electronic permittivity is 4.18.", "The static permittivity is too unsure to count as a result. A vibration at Γ is imaginary, at 71i cm⁻¹, so in r²SCAN+U the crystal would distort, unless zero-point motion or heat holds it. The ions' response holds only at a minimum. Moving the atoms along the vibration at 71i cm⁻¹ would lower the space group to P-1. From the electrons and the real vibrations alone, the static permittivity would be 12.0 along b, and from 10.7 to 12.3 in the plane of a and c, with a mean of 11.6. That leaves out a polar vibration that came out imaginary or at zero, so a real crystal's value may be far higher for a field along that vibration's dipole.", "The lowest optical vibration's kinetic energy is 53% Co, 29% Sr and 18% O, and the highest one's 100% O.", "By site, the lowest vibration's kinetic energy is 53% Co, 16% Sr2 and 13% Sr1.", "The structure's symmetry forbids piezoelectricity.", "For comparison, the crystal was relaxed again and calculated wholly in PBEsol, with a U of 3.32 eV on Co. Its volume there is 1.9% smaller. Its gap on the k-mesh is then 2.16 eV. That gives a mean electronic permittivity of 4.87 and no firm static one, with the lowest vibration at 65i cm⁻¹. That relaxation, and any run in PBEsol with phonons or Berry phases, count in this record's times, but not in its values.", "The remaining notes are on the crystal's structure and ground state.", "The crystal's relaxation began in space group R-3c with 22 atoms in the primitive cell, and didn't keep that symmetry.", "The magnetic order is undecided, since the lowest states are too close to rank with confidence.", "The gap depends on the order: in r²SCAN+U and on the same k-points, another state, with opposed spins and no net moment, has a gap that is 0.17 eV wider."]}, "run_times": {"this_property": ["r²SCAN+U finite-difference Γ-point phonons with their ground state (22 atoms, 48 k-points, spin-polarised): 40 min on 16 vCPUs (AMD EPYC).", "r²SCAN+U single point with Berry-phase polarisation, 34 runs (22 atoms, 5×5×5 k-mesh, spin-polarised): 23 s to 2.4 min each on 16 vCPUs (AMD EPYC), summing to 58 min.", "HSE06 single point (22 atoms, 16 k-points, spin-polarised): 3.5 min on 16 vCPUs (AMD EPYC).", "HSE06 DFPT permittivity and Born charges with their ground state (22 atoms, 16 k-points, spin-polarised): 43 min on 32 vCPUs (AMD EPYC).", "PBEsol+U single point, 4 runs (22 atoms, spin-polarised): from 13 s (16 k-points, light settings) to 33 s (32 k-points) on 4 vCPUs (AMD EPYC), summing to 79 s.", "PBEsol+U search for the lowest filling of the orbitals, 3 runs (22 atoms, 12 k-points, spin-polarised, light settings): 10 s to 3.6 min each on 4 vCPUs (AMD EPYC), summing to 4.0 min.", "PBEsol+U single point (22 atoms, 128 k-points, spin-polarised): 17 s on 16 vCPUs (AMD EPYC).", "PBEsol+U single point, 2 runs (22 atoms, 16 k-points, spin-polarised, light settings): 12 to 15 s each on 4 vCPUs (AMD EPYC).", "PBEsol+U single point with band energies, 2 runs (22 atoms, 128 k-points, spin-polarised): 20 s (bands at 33 k-points) and 30 s (bands at 76 k-points) on 16 vCPUs (AMD EPYC).", "PBEsol+U DFPT permittivity and Born charges with their ground state, 2 runs (22 atoms, spin-polarised): 2.9 min (16 k-points) and 5.1 min (48 k-points, 6×6×6 k-mesh for the field's response in a reduced basis) on 16 vCPUs (AMD EPYC).", "PBEsol+U relaxation, 2 runs (22 atoms, spin-polarised): 21 s (32 k-points, 7 steps) and 27 s (128 k-points, 2 steps) on 16 vCPUs (AMD EPYC).", "PBEsol+U single point with band energies, 3 runs (22 atoms, 128 k-points, spin-polarised): from 24 s (bands at 26 k-points) to 30 s (bands at 90 k-points) on 16 vCPUs (AMD EPYC), summing to 80 s.", "PBEsol+U DFPT Γ-point phonons, permittivity and Born charges with their ground state (22 atoms, 48 k-points, 6×6×6 k-mesh for the field's response in a reduced basis, spin-polarised): 58 min on 16 vCPUs (AMD EPYC).", "Together these used 69 vCPU-hours."]}}